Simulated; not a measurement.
{"material": "amorphous Zn₆₅In₃₅ oxide", "nominal_atomic_percent": {"In": 16.09, "O": 54.02, "Zn": 29.89}, "how_its_cells_were_made": "The learned potential PET-MAD-S 1.6 cooled 6 melts of about 100 atoms (starting temperature 2900 to 3200 K) at 65 to 190 K/ps, with its pressure corrected to DFT's, to 45% of their starting temperature, and then to 300 K in a few ps. VASP, in r²SCAN+rVV10 without spin, then relaxed each glass's atoms and volume at 0 K. Springs kept the hot anions from pairing. So fast a quench leaves more disorder than a real glass has, and the composition may really crystallise or unmix.", "cell": "Number 5 of 6. One cell's values scatter about the glass's.", "atoms_in_the_cell": {"In": 16, "O": 54, "Zn": 30}, "structure": {"method": "A learned potential's quench, last relaxed in r²SCAN+rVV10 by our DFT code.", "cubic_cell_side_angstrom": 10.774, "positions_angstrom": {"In": [[4.16, 5.95, 5.63], [1.85, 3.23, 3.08], [7.66, 4.75, 0.96], [6.78, 8.81, 6.36], [9.81, 8.29, 1.34], [8.44, 3.02, 3.56], [7.09, 6.62, 3.73], [1.01, 8.5, 9.05], [2.33, 2.62, 10.26], [6.74, 9.63, 9.79], [2.8, 7.5, 0.53], [1.45, 7.91, 5.97], [8.24, 0.63, 1.27], [7.48, 3.23, 6.61], [8.99, 7.13, 9.3], [6.95, 0.31, 4.33]], "O": [[0.96, 1.79, 4.4], [9.22, 3.38, 5.44], [5.47, 10.32, 5.63], [9.27, 6.16, 0.41], [3.05, 7.6, 4.56], [6.73, 2.39, 4.74], [0.18, 6.27, 5.14], [0.45, 3.81, 10.14], [7.84, 9.56, 8.04], [3.23, 1.17, 6.55], [3.23, 5.83, 1.63], [3.53, 3.97, 9.34], [5.93, 3.57, 1.98], [3.97, 7.01, 9.55], [3.2, 10.29, 3.37], [1.15, 7.57, 2.04], [2.19, 9.42, 10.65], [8.31, 5.03, 3.12], [5.17, 7.5, 6.74], [0.06, 10.09, 2.04], [3.7, 2.27, 3.46], [2.31, 9.1, 7.54], [2.51, 6.15, 6.96], [8.97, 5.52, 8.0], [8.81, 0.91, 3.32], [9.85, 0.94, 10.7], [6.92, 7.3, 9.21], [5.4, 5.32, 4.1], [4.92, 10.05, 8.67], [6.13, 8.47, 3.78], [8.94, 2.6, 8.18], [2.55, 4.74, 4.45], [1.48, 0.94, 9.38], [5.06, 8.93, 0.45], [7.9, 9.31, 0.92], [5.86, 4.66, 6.95], [1.32, 6.58, 9.92], [9.07, 7.55, 3.15], [0.52, 4.72, 2.34], [6.82, 0.89, 10.52], [8.37, 9.89, 5.4], [6.14, 2.07, 7.8], [7.73, 6.94, 5.82], [6.14, 0.34, 2.43], [6.39, 6.4, 1.47], [0.83, 3.54, 7.22], [8.64, 2.89, 1.44], [6.61, 3.81, 10.08], [0.57, 9.41, 4.7], [10.73, 0.53, 7.11], [10.43, 8.05, 7.35], [10.03, 8.73, 10.08], [3.98, 1.39, 0.35], [1.4, 2.06, 1.35]], "Zn": [[4.91, 5.23, 2.08], [1.36, 4.79, 5.98], [0.38, 5.44, 0.49], [9.56, 8.77, 4.46], [5.22, 3.7, 8.56], [9.5, 9.87, 7.1], [5.63, 2.43, 0.45], [5.26, 3.31, 3.86], [1.89, 0.35, 7.55], [0.87, 0.14, 0.45], [3.89, 10.38, 10.32], [4.22, 0.8, 2.23], [10.72, 2.26, 6.08], [10.28, 1.27, 8.86], [2.84, 0.97, 4.75], [1.64, 9.2, 2.99], [2.12, 6.24, 3.21], [10.25, 4.1, 8.46], [7.5, 2.15, 9.3], [10.4, 2.72, 0.76], [6.21, 9.11, 1.98], [10.68, 0.4, 3.66], [4.08, 8.36, 8.11], [10.1, 5.81, 3.41], [4.95, 0.67, 7.22], [6.67, 6.26, 7.57], [5.6, 7.01, 10.6], [2.71, 5.61, 8.83], [9.51, 6.41, 6.38], [4.36, 9.06, 4.42]]}}, "density": {"method": "The volume that VASP's r²SCAN+rVV10 gave after the learned potential's quench.", "known_error": "It was 4% from the measured density (root mean square) in 45 oxide glasses and dense films.", "g_per_cm3": 6.19}, "thermal_conductivity": {"method": "Calculated by the harmonic theory of Allen and Feldman, in r²SCAN+rVV10 without spin, by our plane-wave PAW DFT code. That relaxed the cell's atoms again at its volume, to 0.003 eV/Å, and found its force constants by perturbation theory, at 500 eV and Γ. They were interpolated to 4×4×4 wavevectors, with the long-ranged forces of the Born charges. A mode's diffusivity sums its couplings to the others by the heat flux, and we gave that sum's delta function a Gaussian's standard deviation of 1 meV, which is four spacings of the lower half of the modes. The modes have Bose–Einstein statistics, and the structure is frozen at every temperature. Anharmonicity, the long free paths of sound waves, any electrons' heat and a film's interfaces are left out.", "known_error": "It usually reads low, and it failed its check on films. For about 55 bulk oxide glasses at room temperature, it gave a median 0.8 of the measured value, and 0.65 to 1.1 for eight in ten. About a quarter of those were measured as diffusivities, which we multiplied by our own heat capacities. For 19 oxide and nitride films the median was 0.8 too, but that range was 0.5 to 1.6, and it predicted the changes between one laboratory's films no better than assuming none. In–Zn and In–Ga–Zn oxides read 0.45 to 0.75, and no oxide of Hf or Zr could be checked. Other temperatures are nearly unchecked, and the cold values can be much lower still, as Si₃N₄'s was at 100 K.", "at_300_k_w_per_m_k": 0.779, "along_x_y_and_z_at_300_k_w_per_m_k": [0.784, 0.727, 0.826], "by_temperature_w_per_m_k": {"100 K": 0.457, "150 K": 0.589, "200 K": 0.678, "250 K": 0.738, "300 K": 0.779, "400 K": 0.827, "500 K": 0.852, "600 K": 0.867}}, "dielectric_response": {"method": "Perturbation theory in r²SCAN+rVV10 by our DFT code, on a shifted 2×2×2 mesh, with the ions' part from the harmonic modes at Γ. One soft mode can dominate that part in a cell.", "known_error": "These weren't themselves checked against measurements. In 356 oxide cells both constants were a median 2% above those of a method in VASP, whose static constant erred by about 25% against measured oxides. That one was 1.6 to 1.8 times too high for five of nine films with much La or Zr, and only 0.4 to 0.6 of the four highest measured constants, those of Nb₂O₅, SrTa₂O₆, LaLuO₃ and a bismuth borate.", "electronic_dielectric_constant": 4.5, "static_dielectric_constant": 15.0, "mean_born_charges_e": {"In": 3.19, "O": -2.11, "Zn": 2.1}}, "notes_on_the_results": {"remarks": ["1 of the 6 melts showed Bragg peaks at first, and ended amorphous only when cooled again, faster."]}, "run_times": ["r²SCAN+rVV10 relaxation, perturbation theory with a field and Allen–Feldman sums in our DFT code (100 atoms): 770 s on 16 vCPUs (AMD EPYC)."]}